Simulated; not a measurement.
{"formula": "TcCl4", "space_group": "Pbca", "property": "a calculation that gave no result", "of": {"calculation": "magnetocrystalline anisotropy", "settings": {"functional": "r2SCAN", "self-consistent": false}}, "method": {"name": "magnetocrystalline anisotropy, for the crystal as relaxed in r²SCAN+rVV10", "program": "dft"}, "notes": ["The remaining notes are on the crystal's structure and ground state.", "Without a U, the gap in r²SCAN+rVV10 of a compound with moments on an open d shell can be several times too narrow.", "r²SCAN+rVV10 can choose the wrong magnetic order, or give one to a crystal that really has none."], "structure": {"cell": {"a": 6.022, "b": 11.542, "c": 13.978}, "sites": [["Tc", "8c", 0.0962, 0.1284, 0.1782], ["Cl", "8c", 0.0544, 0.7482, 0.4303], ["Cl", "8c", 0.0778, 0.7444, 0.1917], ["Cl", "8c", 0.2294, 0.5122, 0.3084], ["Cl", "8c", 0.2468, 0.0088, 0.0695]], "relaxed_in": "r²SCAN+rVV10", "starting_structure": "a measured one from the Crystallography Open Database"}, "ground_state": {"method": "r²SCAN+rVV10", "program": "dft", "energy_above_hull_meV_per_atom": 0, "magnetic_order": "antiferromagnetic"}, "notes_on_the_results": {"notes": ["The anisotropy is not settled, since the spins' response to spin–orbit coupling comes out unstable. An unstable response may be the method's fault, or the calculated collinear order may be no minimum."]}, "run_times": {"this_calculation": ["r²SCAN single point with force-theorem magnetic anisotropy, stopped by an error, 3 runs (80 atoms, 6 k-points, spin-polarised): 26 to 34 min each on 16 vCPUs (AMD EPYC), summing to 86 min."]}}